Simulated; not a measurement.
{"formula": "Pb5O4(SO4)", "space_group": "P2_1/c", "property": "Bader charges", "method": {"name": "r²SCAN, with Bader's analysis of the density", "program": "our DFT code", "known_error": "In our tests on over 100 crystals, our DFT code's and VASP's mean charges of an element differed by 0.01 e in the median, and by about 0.3 e at most, in perchlorates, where our DFT code's match a calculation with all the electrons."}, "notes": ["Sites are numbered by element in the order of the structure's list, and are given only where an element's atoms differ by 0.05 e or more.", "A Bader charge is not an oxidation state: in a salt it's usually smaller, and in an alloy it also counts how the atoms share the space.", "Our own script averages the atoms' charges, and gives any maximum of the density on a bond between two like atoms of a non-metal or metalloid to those atoms.", "The values leave out spin–orbit coupling.", "The remaining notes are on the crystal's structure and ground state.", "The gap in r²SCAN is typically 20 to 30% too narrow, by our tests.", "With spin–orbit coupling a gap in r²SCAN is usually too narrow, so it needn't be nearer the real one than the gap without."], "caution": "The crystal's structure or ground state is in some doubt; see the notes after the results.", "structure": {"cell": {"a": 7.324, "b": 11.988, "c": 11.62, "beta": 91.23}, "sites": [["Pb", "4e", 0.1039, 0.2382, 0.3824], ["Pb", "4e", 0.1226, 0.5901, 0.8925], ["Pb", "4e", 0.1363, 0.5856, 0.3804], ["Pb", "4e", 0.3764, 0.7484, 0.6184], ["Pb", "4e", 0.3772, 0.0618, 0.6156], ["S", "4e", 0.3579, 0.0988, 0.1527], ["O", "4e", 0.1331, 0.7325, 0.4929], ["O", "4e", 0.1319, 0.0841, 0.4902], ["O", "4e", 0.1422, 0.668, 0.2107], ["O", "4e", 0.2025, 0.1757, 0.1259], ["O", "4e", 0.3244, -0.0104, 0.0993], ["O", "4e", 0.3741, 0.0863, 0.2808], ["O", "4e", 0.3904, 0.5946, 0.005], ["O", "4e", 0.4709, 0.6514, 0.3887]], "relaxed_in": "r²SCAN", "starting_structure": "a measured one from the Crystallography Open Database"}, "values": {"mean_charges_e": {"Pb": 1.32, "S": 4.03, "O": -1.33}, "charges_of_unlike_sites_e": {"Pb1": 1.3, "Pb2": 1.31, "Pb3": 1.33, "Pb4": 1.35, "Pb5": 1.31, "O1": -1.22, "O2": -1.22, "O3": -1.24, "O4": -1.43, "O5": -1.44, "O6": -1.44, "O7": -1.21, "O8": -1.42}, "mean_basin_volumes_Å3": {"Pb": 26.4, "S": 3.7, "O": 14.9}}, "ground_state": {"method": "r²SCAN", "program": "our DFT code", "energy_above_hull_meV_per_atom": 0, "magnetic_order": "none"}, "notes_on_the_results": {"notes": ["The remaining notes are on the crystal's structure and ground state.", "The ground state's band edges weren't searched for again with spin–orbit coupling, so its gap with that may be too wide."]}, "run_times": {"this_property": ["Our DFT code, r²SCAN single point with Bader charges (56 atoms, 40 k-points): 74 s on 16 vCPUs (AMD EPYC)."]}}